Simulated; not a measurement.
{"formula": "Ti4Ta2Au3C3", "space_group": "C2/c", "property": "plasma frequency and Fermi velocity", "method": {"name": "r²SCAN", "program": "The DFT code and BoltzTraP2 26.3.1", "known_error": "In our tests on 28 metals, its plasma frequencies missed the measured ones by 13% in the median and were mostly too high, most of all in the magnets Fe and FeSn, at 1.7 and 2.6 times the measured."}, "notes": ["BoltzTraP2 interpolated the bands from 10773 irreducible k-points. The sums over the Fermi surface are at 300 K, without spin–orbit coupling. The plasma frequency is Drude's, unscreened. All electrons are taken to have one mean free path λ, which isn't calculated. Correlations that make electrons heavier are left out."], "values": {"plasma_frequency_eV": 2.97, "rms_fermi_velocity_1e5_m_per_s": 3.31, "resistivity_times_mean_free_path_1e-16_ohm_m2": 20.0, "lowest_plasma_frequency_eV": 2.66, "highest_plasma_frequency_eV": 3.11, "resistivity_times_mean_free_path_along_best_axis_1e-16_ohm_m2": 18.6, "resistivity_times_mean_free_path_along_worst_axis_1e-16_ohm_m2": 23.2}, "structure": {"cell": {"a": 9.268, "b": 5.353, "c": 14.022, "beta": 102.72}, "sites": [["Ti", "8f", 0.1117, 0.0811, 0.0853], ["Ti", "8f", 0.2205, 0.0845, 0.4147], ["Ta", "8f", 0.0554, 0.4156, 0.9132], ["Au", "4e", 0, 0.9232, 0.25], ["Au", "8f", 0.1693, 0.4141, 0.2491], ["C", "4c", 0.25, 0.25, 0], ["C", "8f", 0.0835, 0.2497, 0.5]], "relaxed_in": "r²SCAN", "starting_structure": "a calculated one from the Open Quantum Materials Database"}, "ground_state": {"method": "r²SCAN", "program": "dft", "energy_above_hull_meV_per_atom": 51, "magnetic_order": "none"}, "notes_on_the_results": {"notes": ["The plasma frequency is 3.11 eV along b, 3.11 along a and 2.66 normal to the ab plane, with a root mean square of 2.97. On their own k-mesh, these sums have 0.44 states per eV and atom at the Fermi level.", "The resistivity times λ is 18.6 × 10⁻¹⁶ Ω m² along b, 18.9 at 5° from a and 23.2 at 5° from the normal to the ab plane, with a harmonic mean of 20.0."]}, "run_times": {"this_property": ["r²SCAN single point with band energies, 30 runs (24 atoms, 144 k-points): from 43 s (bands at 64 k-points) to 3.2 min (bands at 727 k-points) on 16 vCPUs (Intel Xeon), summing to 65 min.", "BoltzTraP2, band interpolation and Boltzmann transport, 4 runs (24 atoms, 12 bands): from 4 s (64 irreducible k-points) to 12 s (1,214 irreducible k-points) on 4 vCPUs (AMD EPYC), summing to 28 s.", "BoltzTraP2, band interpolation and Boltzmann transport, 2 runs (24 atoms, 12 bands): 35 s (3,634 irreducible k-points) and 5.0 min (10,773 irreducible k-points) on 32 vCPUs.", "Together these used 20 vCPU-hours."]}}